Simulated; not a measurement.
{"formula": "Sc11Pt4Ga9", "space_group": "Cmmm", "property": "plasma frequency and Fermi velocity", "method": {"name": "r²SCAN", "program": "The DFT code and BoltzTraP2 26.3.1", "known_error": "In our tests on 28 metals, its plasma frequencies missed the measured ones by 13% in the median and were mostly too high, most of all in the magnets Fe and FeSn, at 1.7 and 2.6 times the measured."}, "notes": ["BoltzTraP2 interpolated the bands from 1480 irreducible k-points. The sums over the Fermi surface are at 300 K, without spin–orbit coupling. The plasma frequency is Drude's, unscreened. All electrons are taken to have one mean free path λ, which isn't calculated. Correlations that make electrons heavier are left out."], "values": {"plasma_frequency_eV": 3.09, "rms_fermi_velocity_1e5_m_per_s": 4.0, "resistivity_times_mean_free_path_1e-16_ohm_m2": 23.5, "lowest_plasma_frequency_eV": 1.89, "highest_plasma_frequency_eV": 4.53, "resistivity_times_mean_free_path_along_best_axis_1e-16_ohm_m2": 12.3, "resistivity_times_mean_free_path_along_worst_axis_1e-16_ohm_m2": 45.6}, "structure": {"cell": {"a": 13.315, "b": 20.102, "c": 3.323}, "sites": [["Sc", "2a", 0, 0, 0], ["Sc", "4g", 0.2999, 0, 0], ["Sc", "4i", 0, 0.1619, 0], ["Sc", "4i", 0, 0.3691, 0], ["Sc", "8p", 0.2349, 0.1743, 0], ["Pt", "8q", 0.1564, 0.3976, 0.5], ["Ga", "2c", 0.5, 0, 0.5], ["Ga", "8q", 0.1036, 0.263, 0.5], ["Ga", "8q", 0.1402, 0.072, 0.5]], "relaxed_in": "r²SCAN", "starting_structure": "a calculated one from the Alexandria database"}, "ground_state": {"method": "r²SCAN", "program": "dft", "energy_above_hull_meV_per_atom": 26, "magnetic_order": "none"}, "notes_on_the_results": {"notes": ["The plasma frequency is 4.53 eV along c, 2.13 along a and 1.89 along b, with a root mean square of 3.09. On their own k-mesh, these sums have 0.42 states per eV and atom at the Fermi level.", "The resistivity times λ is 12.3 × 10⁻¹⁶ Ω m² along c, 41.0 along a and 45.6 along b, with a harmonic mean of 23.5."]}, "run_times": {"this_property": ["r²SCAN single point with band energies, 10 runs (24 atoms, 108 k-points): from 13 s (bands at 36 k-points) to 1.9 min (bands at 740 k-points) on 16 vCPUs, summing to 14 min.", "BoltzTraP2, band interpolation and Boltzmann transport, 5 runs (24 atoms, 14 bands): from 3 s (36 irreducible k-points) to 12 s (1,480 irreducible k-points) on 4 vCPUs (AMD EPYC), summing to 31 s.", "Together these used 3.8 vCPU-hours."]}}